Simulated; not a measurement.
{"formula": "Co4NiRhIr2", "space_group": "P4/mmm", "property": "Mössbauer parameters", "of": {"nucleus": "193Ir"}, "method": {"name": "r²SCAN", "program": "dft", "known_error": "These runs use the DFT code's usual PAW data, as the ground state did."}, "notes": ["The hyperfine field rests on the calculated magnetic order, leaves out its orbital and dipolar parts, which can be as large, and isn't given as a value. It has hardly been tested at this nucleus, and may be several times off.", "Spin–orbit coupling is left out, which can move the gradients at and beside Ir. In our tests it moved some heavy elements' by next to nothing, and Bi's in Bi₂Se₃ by over half.", "The gradients are those of the magnetic state, whose order, uneven filling of the orbitals or slight distortion can give a site a gradient or an asymmetry that the structure's symmetry forbids.", "The remaining notes are on the crystal's structure and ground state.", "r²SCAN puts the magnetic metals Cr, Fe and Co too low in energy beside many of their compounds, so one that has been made can seem unstable, most of all where that element is among its competing phases.", "The magnetic orders were compared without spin–orbit coupling, which is strong on Rh and Ir, and can change which is lowest.", "r²SCAN can give a metal moments that are too large, or that the real one lacks, and can choose the wrong order."], "caution": "Some of these results are doubtful; see the notes after them.", "values": {"sites": {"Ir1": {"isomer_shift_mm_per_s": 0.66, "quadrupole_splitting_mm_per_s": 0.45, "Vzz_1e21_V_per_m2": 2.92, "asymmetry": 0, "Vzz_axis": "along c", "contact_hyperfine_field_T": null}, "Ir2": {"isomer_shift_mm_per_s": 0.58, "quadrupole_splitting_mm_per_s": -0.06, "contact_hyperfine_field_T": null}}, "mean_isomer_shift_mm_per_s": 0.62}, "structure": {"cell": {"a": 3.727, "c": 7.146}, "sites": [["Co", "4i", 0, 0.5, 0.2447], ["Ni", "1a", 0, 0, 0], ["Rh", "1d", 0.5, 0.5, 0.5], ["Ir", "1b", 0, 0, 0.5], ["Ir", "1c", 0.5, 0.5, 0]], "relaxed_in": "r²SCAN", "starting_structure": "a calculated one from the Alexandria database"}, "ground_state": {"method": "r²SCAN", "program": "dft", "energy_above_hull_meV_per_atom": 59, "magnetic_order": "ferromagnetic"}, "notes_on_the_results": {"notes": ["The parameters are for atoms at rest. Velocities are for the γ ray of 73 keV. The splitting has the sign of eQVzz, for the ground level's tabulated quadrupole moment Q of +751 mb (Stone, IAEA, INDC(NDS)-0833, 2021). A site's number counts its element's sites in the structure's order.", "At Ir1, a coarser mesh of k-points changes the quadrupole splitting by 0.02 mm/s.", "At Ir1 the calculation gives a contact hyperfine field of −67.9 T, counted as positive along the crystal's net spin moment.", "At Ir2, a coarser mesh of k-points changes the quadrupole splitting by 0.04 mm/s.", "So its gradient, in 10²¹ V/m², isn't given as a value: Vzz = −0.41 along c and η = 0.", "At Ir2 the calculation gives a contact hyperfine field of −101.8 T, counted as positive along the crystal's net spin moment.", "By Löwdin's projections in the DFT code, Ir1's d orbitals hold 8.08 electrons, and dxy + dx²−y² − (dxz + dyz)/2 − dz² is −0.08, with z along the axis of Vzz; Ir2's d orbitals hold 8.16 electrons, and dxy + dx²−y² − (dxz + dyz)/2 − dz² is −0.01, with z along the axis of Vzz. These counts move charge from anions to cations, so they compare only between sites with like neighbours, and to about 0.03 electron. A positive imbalance makes Vzz more positive, but uneven p orbitals, which aren't counted, often outweigh it.", "The isomer shift is against Ir metal, from the density at the nucleus by a straight line that is fitted to the measured shifts of 7 sites. So few sites make the known error itself unsure, and five of them are complex ions, which we calculated in salts of our own choice."]}, "run_times": {"this_property": ["r²SCAN single point with electric field gradients, 3 runs (8 atoms, 3,872 k-points, spin-polarised): 50 s to 2.1 min each on 16 vCPUs (Intel Xeon), summing to 4.5 min.", "r²SCAN search for the lowest filling of the orbitals with electric field gradients (8 atoms, 3,872 k-points, spin-polarised): 3.5 min on 16 vCPUs (Intel Xeon).", "r²SCAN single point with electric field gradients on a coarser k-mesh as a check, 3 runs (8 atoms, 1,960 k-points, spin-polarised): 89 s to 4.1 min each on 4 vCPUs (Intel Xeon), summing to 7.5 min.", "r²SCAN search for the lowest filling of the orbitals with electric field gradients on a coarser k-mesh as a check (8 atoms, 1,960 k-points, spin-polarised): 4.2 min on 4 vCPUs (Intel Xeon).", "r²SCAN single point (8 atoms, 968 k-points, spin-polarised): 3.2 min on 4 vCPUs (Intel Xeon).", "Together these used 3.2 vCPU-hours."]}}